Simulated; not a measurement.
{"step": "Si2H6* → 2 SiH3*", "covered_by": "F*, 8 in the cell, or 5.1 a nm²", "face": "IrSi(011)", "about": "Part of a network of reactions for the thermal atomic layer deposition of IrSi on itself. The slab was cut from the crystal at rev-vdW-DF2's lattice (a = 5.556, b = 3.295, c = 6.265 Å), and is 7.4 Å thick, with its lowest 50% of atoms held and Si outermost. In rev-vdW-DF2 it had the lowest surface energy, by only 1 to 3%, of 38 endings of 9 low-index faces that aren't polar, each in its smallest cell, at chemical potentials midway between those of the film's equilibria with its two neighbouring solids. In rev-vdW-DF2's tests of this slab with Cl, CO and an adatom, a finer k-mesh than the energies' moved an energy of adsorption by up to 0.03 eV (1.6%), and more held layers by 0.07 eV (4.1%), where the percentages are of those energies' mean size.", "method": "Plane-wave PAW DFT in our DFT code. rev-vdW-DF2 made the structures and vibrations, from starts that learned potentials proposed, and r²SCAN+rVV10, optB88-vdW and RPBE are single points on those structures. optB88-vdW is close kin to rev-vdW-DF2, so their agreement shows little. RPBE has no dispersion, so it binds large fragments too weakly, to the slab and to each other. A star marks what is adsorbed. Energies are electronic, with no zero-point energy unless they say so. PET-MAD ran with D3 dispersion. The slab is Ir48Si48, with its lowest 48 atoms held, in a cell of 1.57 nm² by 25 Å, with a dipole correction. Its k-mesh is 2×2 shifted for structures and 2×2 shifted for energies, which are extrapolated from a Gaussian smearing of 0.2 eV. Each energy had a search for lower electronic states. rev-vdW-DF2's also tested for a magnet, and the other methods have spin only where it found one. In a bond or a structure the slab's atoms are marked (s) and the layer's (l), and z is from the slab's highest atom under the layer alone. Atoms count as bonded within 1.22 times the sum of their covalent radii plus 0.1 Å, and hollows of different stacking aren't told apart. Wavenumbers are with the slab held still, so by the reduced mass the stretch of a bond to one of its atoms is too low, by up to about half where that atom is much the lighter. The layer is held still too, so the stretch of a heavy atom's bond to one of its light atoms can be several times too low. The layer's copies are spectators, and whatever the equation names is added to them. Every structure has that same count, which stay whole on the slab but are arranged anew, and its energy is taken against the layer alone, as its own search arranged it, which needn't be the lowest way. What is added can squeeze the spectators into the rest of a small cell, which can cost more than on a wide face at this coverage. Only a metal atom that is added, bare or in a complex, may bond to spectators, and not if one of its ligands is their like. Any other bond to one counts as another species, and so as another step. Whether such a layer would form, or last at a process's temperature, isn't tested here. Each reactant and product is at its lowest found, in a cell of its own with the whole layer. But Si2H6* was sought by landing the free molecule, so a lower form may lie behind a barrier. A path may pass through such a form, and the values still count from the given one.", "the_layer_alone_in_rev-vdW-DF2": {"copies_by_their_bonds": {"F to 1 Si": 8}}, "search": "The learned potential PET-MAD began 36 scans and 80 guesses with the bonds half made, and refined the lowest. DFT tried 1 of its lowest paths, and a lower one may exist. Moves between sites, of the spectators too, are taken to be faster than the step.", "known_errors": ["Against 15 barriers of small molecules on Ru, Rh, Ir and NiAl, derived from measurements (three are those of functionals that match molecular beams, one of them RPBE), the mean absolute error was 0.41 eV (46% of the mean size) in rev-vdW-DF2, 0.50 (55%) in r²SCAN+rVV10, 0.35 (39%) in optB88-vdW and 0.16 (18%) in RPBE. On average rev-vdW-DF2 put the 7 from the gas 0.56 eV (77%) too low, the 5 splittings on the surface 0.29 eV (31%) too low and the 3 recombinations 0.28 eV (22%) too high. In rev-vdW-DF2, 29 differences between them of over 0.2 eV (0.87 on average) were 58% off, and 86% had the right sign. So rev-vdW-DF2 missed our pass mark (0.2 eV and 25%, with differences under 50% off and 85% right in sign). RPBE met it. Trends between faces are barely tested. No measured case had a halogen, a precursor or a large ligand, or was on Mo or a silicide.", "That check is of clean faces. Among spectators only two values were checked, water's binding among O on Ru and CO's barrier to burning among O on Rh (with 0.44 of a layer, against the measured 0.5), and the mean absolute error was 0.18 eV (20% of the mean size) in rev-vdW-DF2, 0.33 (37%) in r²SCAN+rVV10, 0.18 (21%) in optB88-vdW and 0.27 (30%) in RPBE. These are too few for a pass.", "A lower arrangement may exist. A fragment that is no step's reactant has seldom had such a start.", "Of 161 random states and tops on covered faces, a search twice as long from another seed found one lower by over 0.1 eV for 29 (18%), by 1.12 eV at most, and only a higher one for 25. It found one for 1 of the 2 that had none.", "In 14 random cases with no spin in the narrower cells, VASP's r²SCAN+rVV10 gave the saddles' heights over their two ends within 0.008 eV of this program's on average (1.0% of their mean size), and 0.04 eV at worst."], "outcome": "On the lowest proposed path DFT couldn't converge this step's saddle, so the barrier is only an estimate, which may be too high or too low. The top is no stationary point: DFT relaxed it with its reacting coordinates held where PET-MAD's path was highest, and with springs on any other bond within the adsorbate that was about to part. ", "reaction_energy_eV": {"covered": {"rev-vdW-DF2": -2.51, "r²SCAN+rVV10": -2.94, "optB88-vdW": -2.21, "RPBE": -2.24, "range": "0.73 eV, 29% of their mean size (0.73 eV without RPBE)", "signs": "agree"}}, "in_rev-vdW-DF2": {"apart": {"Si2H6*": "H to 1 Ir", "SiH3*": "Si to 2 Ir; H to 1 Ir"}, "at_the_top": {"bonds_to_the_slab_Å": {"Si1–Ir(s)": [2.51], "H3–Ir(s)": [1.77, 1.95]}, "own_bonds_Å": {"Si1–H2": 1.5, "Si1–H3": 1.78, "Si1–H4": 1.49, "Si1–Si5": 2.82, "Si5–H6": 1.49, "Si5–H7": 1.49, "Si5–H8": 1.48}, "bader_charge_e": 0.39, "bader_charges_e": {"Si1": 1.63, "H2": -0.61, "H3": -0.22, "H4": -0.62, "Si5": 2.11, "H6": -0.64, "H7": -0.63, "H8": -0.62}, "work_function_eV": {"the_layer_alone": 6.68, "with_it": 6.16}, "wavenumbers_cm-1": "49 71 110 112 128 222 250 388 394 459 486 641 649 761 883 910 914 921 1342 2115 2149 2160 2194 2213", "to_the_nearest_spectators_Å": ["Si5–F(l) 2.91", "Si5–F(l) 2.99", "H2–F(l) 3.29"]}}, "notes": ["The clean face's top is no saddle.", "Past the top further bonds part, to give SiH3* + SiH2* + H*, so the path doesn't end at the equation's products.", "In RPBE the reactant lies above the free molecule at this structure, so barriers and rates from that state mean little there."], "doubts": ["The barrier to getting through the layer from the gas has no estimate here, and may be what limits this step.", "Some of these results are doubtful; see the notes after them."], "notes_on_the_results": {"doubts": ["In rev-vdW-DF2 1 of 5 starts of Si2H6* didn't stay as they were. The lowest of those became SiH3SiH2* + H*, 0.11 eV below the given state, which may be short-lived.", "On PET-MAD 27 of 56 starts of Si2H6* broke up, so it may split where it reaches the slab, as most of those starts put it in a ready hole in the layer. Its state is only the lowest that stayed whole."]}, "run_times": ["a search for a fragment's layers with the learned potential PET-MAD (120 atoms): 2,787 s on 16 vCPUs (AMD EPYC).", "anneals by molecular dynamics, and relaxations with a learned potential, and not DFT (104 atoms): 129 s on one shared H100.", "relaxations with a learned potential, and not DFT (104 atoms): 2 s on one shared H100.", "rev-vdW-DF2 relaxation of a slab in our DFT code, 2 runs (104 atoms): 118 to 180 s each on 16 vCPUs (AMD EPYC, Intel Xeon).", "rev-vdW-DF2 single point on a slab in our DFT code, with a search for lower electronic states, 4 runs (104 to 112 atoms): 55 to 417 s each on 16 vCPUs (AMD EPYC, Intel Xeon).", "a search for a fragment's poses with the learned potential PET-MAD (104 atoms): 330 s on 16 vCPUs (Intel Xeon).", "a search for a step's saddles with the learned potential PET-MAD, 2 runs (104 to 112 atoms): 4,207 to 4,241 s each on 16 vCPUs (AMD EPYC, Intel Xeon).", "a search for a fragment's poses among spectators with the learned potential PET-MAD (112 atoms): 595 s on 16 vCPUs (AMD EPYC).", "rev-vdW-DF2 search for a saddle and its ends in our DFT code, with the learned potential PET-MAD choosing the steps (112 atoms): 3,904 s on 16 vCPUs (AMD EPYC).", "r²SCAN+rVV10 single point on a slab in our DFT code, with a search for lower electronic states, 2 runs (104 to 112 atoms): 221 to 229 s each on 16 vCPUs (Intel Xeon).", "optB88-vdW single point on a slab in our DFT code, with a search for lower electronic states, 2 runs (104 to 112 atoms): 58 to 70 s each on 16 vCPUs (AMD EPYC, Intel Xeon).", "RPBE single point on a slab in our DFT code, with a search for lower electronic states, 2 runs (104 to 112 atoms): 47 to 82 s each on 16 vCPUs (Intel Xeon).", "rev-vdW-DF2 force constants of an adsorbate by finite differences in our DFT code, 2 runs (112 atoms): 667 to 1,007 s each on 16 vCPUs (Intel Xeon)."]}